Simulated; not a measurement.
{"formula": "Y2Pt3GaGe4", "space_group": "P-4m2", "property": "Bader charges", "method": {"name": "r²SCAN, with Bader's analysis of the density", "program": "our DFT code", "known_error": "In our tests on over 100 crystals, our DFT code's and VASP's mean charges of an element differed by 0.01 e in the median, and by about 0.3 e at most, in perchlorates, where our DFT code's match a calculation with all the electrons."}, "notes": ["Sites are numbered by element in the order of the structure's list, and are given only where an element's atoms differ by 0.05 e or more.", "A Bader charge is not an oxidation state: in a salt it's usually smaller, and in an alloy it also counts how the atoms share the space.", "Our own script averages the atoms' charges, and gives any maximum of the density on a bond between two like atoms of a non-metal or metalloid to those atoms.", "Electrons between the atoms, as in an electride, count as an atom's unless the density has a maximum there.", "The values leave out spin–orbit coupling."], "structure": {"cell": {"a": 4.087, "c": 11.003}, "sites": [["Y", "2g", 0, 0.5, 0.2446], ["Pt", "1a", 0, 0, 0], ["Pt", "2g", 0, 0.5, 0.6378], ["Ga", "1b", 0.5, 0.5, 0], ["Ge", "1c", 0.5, 0.5, 0.5], ["Ge", "1d", 0, 0, 0.5], ["Ge", "2g", 0, 0.5, 0.8574]], "relaxed_in": "r²SCAN", "starting_structure": "a calculated one from the Alexandria database"}, "values": {"mean_charges_e": {"Y": 1.8, "Pt": -1.36, "Ga": 0.3, "Ge": 0.04}, "charges_of_unlike_sites_e": {"Pt1": -1.18, "Pt2": -1.45, "Ge1": 0.35, "Ge2": 0.36, "Ge3": -0.27}, "mean_basin_volumes_Å3": {"Y": 15.6, "Pt": 23.8, "Ga": 14.9, "Ge": 16.6}}, "ground_state": {"method": "r²SCAN", "program": "our DFT code", "energy_above_hull_meV_per_atom": 56, "magnetic_order": "none"}, "run_times": {"this_property": ["Our DFT code, r²SCAN single point with Bader charges (10 atoms, 486 k-points): 43 s on 4 vCPUs (AMD EPYC)."]}}